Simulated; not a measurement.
{"formula": "SrCaAu", "space_group": "I4mm", "property": "optical response and colour of a metal", "method": {"name": "r²SCAN", "program": "dft", "known_error": "In our tests on 21 metals, its reflectance near 633 nm missed the measured one by 4 percentage points in the median, but by 19 to 28 in copper, TiN and AuAl₂, and in an earlier test by 38 in VN."}, "notes": ["The spectrum is that of independent particles, without local fields or spin–orbit coupling. The free electrons' damping isn't calculated, but taken as 0.1 eV. The transitions between bands are smeared by 0.1 eV, and their lifetimes, which would smooth peaks and dips, are left out.", "A reflectance is a flat surface's at normal incidence, and the colour is that of its mirror reflection in daylight. They and ε are means over polarisations. The film is free-standing and has that mean ε, and the sunlight is AM1.5G. The sphere is far smaller than the wavelength, and a value for a range is a mean over photon energy.", "r²SCAN puts the filled d bands of Au too high, so any transitions from them begin too low, in a true metal by some tenths of an eV.", "The lowest plasmon is taken as the first energy at which ε₁ rises through zero with an ε₂ under 2, or under 5 if that zero is sharp. The strongest peak of energy loss can lie far higher. Over 8 eV ε₁ often grazes zero, so the plasmon can be many eV wide, and another zero could have counted. Its energy hasn't been tested against measurement."], "values": {"unscreened_plasma_energy_of_free_electrons_eV": 4.59, "polarisation_of_plasmon_and_onset": "none, as they are those of the mean ε", "lowest_plasmon_eV": 9.66, "interband_onset_eV": null, "reflectance_percent": {"450 nm": 45, "550 nm": 77, "633 nm": 76, "650 nm": 75}, "permittivity_at_633_nm": {"ε1": -12, "ε2": 8.0}, "interband_ε2": {"0.5 eV": 30, "0.75 eV": 17, "1 eV": 15, "1.25 eV": 17, "1.5 eV": 16, "2 eV": 6.7, "3 eV": 3.2, "5 eV": 3.9}, "plasmonic_quality_−ε1/ε2_at_633_nm": 1.5, "colour_CIELAB": {"L*": 89, "a*": -8, "b*": 24, "C*": 26}, "sunlight_absorbed_by_an_opaque_piece_percent": 33, "daylight_through_a_10_nm_film_percent": 57, "width_of_hyperbolic_range_eV": 0.0, "absorption_of_a_small_sphere_in_water_um2_per_um3": {"400 to 700 nm": 56, "700 to 1350 nm": 7.1}, "mean_interband_ε2_from_800_to_2500_nm": 18}, "structure": {"cell": {"a": 3.774, "c": 13.693}, "sites": [["Sr", "2a", 0, 0, 0], ["Ca", "2a", 0, 0, 0.258], ["Au", "2a", 0, 0, 0.64]], "relaxed_in": "r²SCAN", "starting_structure": "a calculated one from the Alexandria database"}, "ground_state": {"method": "r²SCAN", "program": "dft", "energy_above_hull_meV_per_atom": 67, "magnetic_order": "none"}, "notes_on_the_results": {"notes": ["The mean ε₁ first rises through zero at 3.70 eV, but with an ε₂ of 2.8 that is too damped to count as a plasmon. With such a loss a zero counts only if its width is under a fifth of its energy, and this one's width is more than that energy. The lowest zero that is sharp, or has little loss, is the plasmon at 9.66 eV. By axis, the lowest plasmons are: 7.13 eV (a zero at 3.84 eV is too damped) across c and none under 8 eV (a zero at 3.49 eV is too damped) along c.", "Up to 8 eV, the mean ε₂ of the transitions between bands has local peaks of 3.2 at 3.0 eV, 3.9 at 5.1 eV and 3.5 at 7.6 eV. It is already over 1 at 0.3 eV, the lowest energy that is looked at, so no onset is given. A clear window, in which it stays under 1 just above the plasmon, is looked for only where the plasmon lies under 5 eV.", "At 633 nm, depending on the polarisation, it reflects 74% across c and 79% along c, a contrast of 4 points by the unrounded values.", "Between 0.5 and 5 eV, a small sphere of it in water absorbs with its most prominent peak at 2.52 eV, where its cross-section for each volume is 104 μm² per μm³ and ε is −2.7 + 1.8i for the polarisation that absorbs most. The sphere's plasmon needs ε₁ near −3.5 and a small ε₂.", "From 3.49 eV to 3.84 eV, ε₁ is negative for one polarisation and positive for another, and that is the widest of several such stretches. But to count as hyperbolic it has to be larger in size than ε₂ in both, and no such range is 0.05 eV wide. Within that stretch it comes nearest at 3.72 eV, where ε is −0.25 + 3.0i across c and 0.52 + 2.2i along c.", "The remaining notes are on the crystal's structure and ground state.", "The crystal lies 67 meV per atom above another structure of this formula, one from Alexandria in space group Pbca."]}, "run_times": {"this_property": ["r²SCAN single point with independent-particle optics (3 atoms, 576 k-points, 58 bands, k·p interpolation between the k-points): 49 s on 4 vCPUs (Intel Xeon)."]}}